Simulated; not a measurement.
{"formula": "RbNa2NpI6", "space_group": "R3", "property": "Bader charges", "method": {"name": "r²SCAN+U (U = 1 eV on Np), with Bader's analysis of the density", "program": "our DFT code", "known_error": "In our tests on over 100 crystals, our DFT code's and VASP's mean charges of an element differed by 0.01 e in the median, and by about 0.3 e at most, in perchlorates, where our DFT code's match a calculation with all the electrons."}, "notes": ["A Bader charge is not an oxidation state: in a salt it's usually smaller, and in an alloy it also counts how the atoms share the space.", "Our own script averages the atoms' charges, and gives any maximum of the density on a bond between two like atoms of a non-metal or metalloid to those atoms.", "The values leave out spin–orbit coupling.", "The remaining notes are on the crystal's structure and ground state.", "The ground state's moments on neptunium are the spins alone, without the orbital moments that spin–orbit coupling brings. The real moments on neptunium, and their order, may be quite different, or they may vanish.", "r²SCAN+U can choose the wrong magnetic order, or give one to a crystal that really has none."], "caution": "The crystal's structure or ground state is in some doubt; see the notes after the results.", "structure": {"cell": {"a": 8.211, "c": 22.736}, "sites": [["Rb", "3a", 0, 0, 0], ["Na", "3a", 0, 0, 0.1934], ["Na", "3a", 0, 0, 0.7071], ["Np", "3a", 0, 0, 0.5191], ["I", "9b", 0.009, 0.3376, 0.1128], ["I", "9b", 0.0758, 0.7293, 0.2746]], "relaxed_in": "r²SCAN+U (U = 1 eV on Np)", "starting_structure": "a calculated one from the Alexandria database"}, "values": {"mean_charges_e": {"Rb": 0.84, "Na": 0.88, "Np": 1.87, "I": -0.74}, "mean_basin_volumes_Å3": {"Rb": 30.7, "Na": 10.8, "Np": 24.1, "I": 58.5}}, "ground_state": {"method": "r²SCAN+U", "program": "our DFT code", "energy_above_hull_meV_per_atom": 28, "magnetic_order": "ferromagnetic", "kind_of_order_is_decided_in_this_method": false}, "notes_on_the_results": {"notes": ["The basins leave out 3% of the cell, where the density is under 0.001 electrons per bohr³.", "The remaining notes are on the crystal's structure and ground state.", "The magnetic order is undecided, since the lowest states are too close to rank with confidence. The spins lie 8.2 Å or more apart and hardly couple, so they would be paramagnetic at all but the lowest temperatures.", "The gap depends on the order: in r²SCAN+U and on the same k-points, another state, with opposed spins and no net moment, has a gap that is 0.06 eV wider."]}, "run_times": {"this_property": ["Our DFT code, r²SCAN+U single point with Bader charges (10 atoms, 108 k-points, spin-polarised): 57 s on 16 vCPUs (Intel Xeon)."]}}